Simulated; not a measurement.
{"material": "WSeS on MoS₂", "family": "stacked monolayers of transition-metal dichalcogenides", "design": {"first": "MoS2", "second": "WSeS"}, "what": "The band offsets of one monolayer on another. The barrier for an electron is the second sheet's conduction edge less the first's, and for a hole the first's valence edge less the second's. Where a sheet's two faces are of different elements, the one named last faces the other sheet. A polar sheet's free structure may be given either way up. No sheet's stability was tested. Structures are Cartesian, in Å.", "method": "Each free sheet is relaxed in r²SCAN+rVV10 within its structure type, after a rough relaxation in PBEsol. Its band edges against the vacuum are HSE06's, with r²SCAN's shift by spin–orbit coupling. A slightly strained common cell, relaxed in r²SCAN+rVV10, adds the dipole that joining makes. It stands for a twisted or incommensurate stack, on which the spacing and binding depend. The sheets' mixing of states and screening of each other are left out, as are excitons, and an alloy is one ordered cell. All is in VASP, without spin polarisation.", "check_against_measurements": {"summary": "Five measured barriers for electrons, all between dichalcogenides of Mo, W or Pt, were missed by 0.07 eV on average, and the difference between two that share a sheet by 0.13 eV, against 0.29 for predicting no change. Three are differences of excitons' energies that neglect their binding, so are probably too small (Baranowski 2017, Catanzaro 2023, Zhao 2024), one is converted from a valence offset (Li 2021, with Goryca 2019's gaps), and the only one from tunnelling spectra was missed by 0.26 eV (Zhang 2025). No polar sheet, no sheet of Zr, Hf or Pd, and no gap or binding energy was checked.", "properties": {"barrier for electrons": {"bar": "missed, with only five measured junctions and four independent changes, where it asks for six of each (their error in a change was 0.13 eV, against 0.29 for predicting none)", "least_change_taken_as_resolved": "0.3 eV"}}, "failed": {"barrier for holes": "an error in a change of 1.12 eV, against a bar of 0.35 and 1.07 for predicting no change, mostly through three doubtful measurements among nine"}}, "caution": "Some of these results are doubtful; see the notes after them.", "first": {"name": "MoS2", "formula": "MoS2", "structure_type": "trigonal prisms, like MoS₂", "edges_against_the_facing_vacuum_eV": {"r2SCAN": {"valence": -6.111, "conduction": -4.344}, "HSE06": {"valence": -6.361, "conduction": -4.207}, "HSE06_with_spin_orbit_shift": {"valence": -6.286, "conduction": -4.212}}, "edges_in_this_cell's_zone": ["K", "K"], "gap_eV": 2.074, "least_direct_gap_eV": 2.074, "vacuum_rise_from_far_to_facing_side_eV": 0.0, "before_relaxing": {"symbols": ["S", "Mo", "S"], "cell": [[3.1571, 0.0, 0.0], [-1.57855, 2.734129, 0.0], [0.0, 0.0, 17.153204]], "positions": [[-0.0, 1.822753, 7.0], [0.0, 0.0, 8.576602], [-0.0, 1.822753, 10.153204]]}, "relaxed": {"symbols": ["S", "Mo", "S"], "cell": [[3.174149, 0.0, 0.0], [-1.587075, 2.748894, 0.0], [0.0, 0.0, 17.111484]], "positions": [[-0.0, 1.832596, 7.0], [-0.0, 0.0, 8.555742], [-0.0, 1.832596, 10.111484]]}}, "second": {"name": "WSeS", "formula": "WSeS", "structure_type": "trigonal prisms, like MoS₂", "edges_against_the_facing_vacuum_eV": {"r2SCAN": {"valence": -5.966, "conduction": -4.127}, "HSE06": {"valence": -6.168, "conduction": -3.981}, "HSE06_with_spin_orbit_shift": {"valence": -5.938, "conduction": -4.034}}, "edges_in_this_cell's_zone": ["K", "K"], "gap_eV": 1.904, "least_direct_gap_eV": 1.904, "vacuum_rise_from_far_to_facing_side_eV": 0.709, "before_relaxing": {"symbols": ["S", "W", "Se"], "cell": [[3.1702, 0.0, 0.0], [-1.5851, 2.745474, 0.0], [0.0, 0.0, 17.387262]], "positions": [[0.0, 1.830316, 7.0], [0.0, 0.0, 8.583144], [0.0, 1.830316, 10.387262]]}, "relaxed": {"symbols": ["S", "W", "Se"], "cell": [[3.237731, 0.0, 0.0], [-1.618866, 2.803957, 0.0], [0.0, 0.0, 17.230382]], "positions": [[-0.0, 1.869305, 7.0], [-0.0, 0.0, 8.529773], [-0.0, 1.869305, 10.230382]]}}, "alignment": "type II, with electrons in MoS₂ and holes in WSeS, 1.74 eV apart", "barriers_from_first_into_second_eV": {"electron": 0.16, "hole": -0.33}, "stack": {"principal_strains": [[0.0101, 0.0101], [-0.0098, -0.0098]], "spacing_A": 3.389, "rigid_binding_meV_per_A2": 17.7, "rise_of_second_sheet_by_the_dipole_eV": -0.018, "before_relaxing": {"symbols": ["S", "Mo", "S", "S", "Mo", "S", "S", "Mo", "S", "S", "Mo", "S", "S", "Mo", "S", "S", "Mo", "S", "S", "Mo", "S", "S", "W", "Se", "S", "W", "Se", "S", "W", "Se", "S", "W", "Se", "S", "W", "Se", "S", "W", "Se", "S", "W", "Se"], "cell": [[8.482537, 0.0, 0.0], [4.241269, 7.346093, 0.0], [0.0, 0.0, 23.743866]], "positions": [[8.482537, 4.897396, 7.0], [10.300223, 5.247209, 8.555742], [8.482537, 4.897396, 10.111484], [6.058955, 2.798512, 7.0], [7.876641, 3.148325, 8.555742], [6.058955, 2.798512, 10.111484], [3.635373, 0.699628, 7.0], [5.453059, 1.049442, 8.555742], [3.635373, 0.699628, 10.111484], [5.45306, 5.946837, 7.0], [7.270746, 6.296651, 8.555742], [5.45306, 5.946837, 10.111484], [3.029477, 3.847954, 7.0], [4.847164, 4.197767, 8.555742], [3.029477, 3.847954, 10.111484], [9.088432, 1.74907, 7.0], [2.423582, 2.098884, 8.555742], [9.088432, 1.74907, 10.111484], [10.906119, 6.996279, 7.0], [0.0, 0.0, 8.555742], [10.906119, 6.996279, 10.111484], [8.792536, 5.067395, 13.513484], [10.004328, 6.466651, 15.043257], [8.792536, 5.067395, 16.743866], [8.186641, 1.91907, 13.513484], [9.398432, 3.318325, 15.043257], [8.186641, 1.91907, 16.743866], [5.763059, 4.017953, 13.513484], [6.974851, 5.417209, 15.043257], [5.763059, 4.017953, 16.743866], [5.157163, 0.869628, 13.513484], [6.368955, 2.268884, 15.043257], [5.157163, 0.869628, 16.743866], [2.733582, 2.968511, 13.513484], [3.945373, 4.367767, 15.043257], [2.733582, 2.968511, 16.743866], [6.368955, 7.166279, 13.513484], [3.339477, 1.219442, 15.043257], [6.368955, 7.166279, 16.743866], [11.822014, 6.116837, 13.513484], [0.31, 0.17, 15.043257], [11.822014, 6.116837, 16.743866]]}, "relaxed": {"symbols": ["S", "Mo", "S", "S", "Mo", "S", "S", "Mo", "S", "S", "Mo", "S", "S", "Mo", "S", "S", "Mo", "S", "S", "Mo", "S", "S", "W", "Se", "S", "W", "Se", "S", "W", "Se", "S", "W", "Se", "S", "W", "Se", "S", "W", "Se", "S", "W", "Se"], "cell": [[8.482537, 0.0, 0.0], [4.241269, 7.346093, 0.0], [0.0, 0.0, 23.737098]], "positions": [[8.482539, 4.897395, 7.0], [10.300168, 5.247755, 8.547293], [8.48051, 4.896235, 10.08754], [6.059078, 2.798602, 7.002466], [7.876714, 3.147448, 8.547064], [6.059032, 2.794817, 10.095576], [3.635229, 0.699626, 7.002539], [5.452622, 1.049252, 8.547434], [3.634803, 0.701058, 10.09668], [5.453098, 5.947024, 7.002589], [7.269962, 6.297001, 8.547731], [5.451654, 5.945357, 10.096396], [3.029503, 3.84806, 7.002302], [4.847855, 4.197755, 8.548061], [3.031444, 3.850865, 10.092434], [9.088301, 1.748982, 7.002323], [2.424214, 2.099403, 8.547611], [9.092537, 1.748462, 10.092248], [10.906298, 6.996021, 7.002506], [-8e-06, -0.000301, 8.548827], [10.903847, 6.999023, 10.095205], [8.795011, 5.068749, 13.488248], [10.005191, 6.467573, 15.023962], [8.792494, 5.067264, 16.737098], [8.183081, 1.920582, 13.483663], [9.39816, 3.317678, 15.024344], [8.186656, 1.919361, 16.736881], [5.762619, 4.018902, 13.481558], [6.974561, 5.417643, 15.023621], [5.763189, 4.017931, 16.73617], [5.157715, 0.870997, 13.479637], [6.368158, 2.269114, 15.023859], [5.157296, 0.869418, 16.736785], [2.733021, 2.963968, 13.483829], [3.944965, 4.367382, 15.023542], [2.733349, 2.968743, 16.736439], [6.369946, 7.167617, 13.480851], [3.339919, 1.218663, 15.024871], [6.36887, 7.165985, 16.736435], [11.823414, 6.11502, 13.481409], [0.309999, 0.170129, 15.022935], [11.821624, 6.116694, 16.736489]]}}, "notes_on_the_results": {"warnings": ["One barrier is too near zero for this method to settle the type of alignment."]}, "run_times": ["r²SCAN+rVV10 relaxation of a free sheet in VASP, on 10×10 k-points, 2 runs (3 atoms): 214 to 328 s each on 16 vCPUs (AMD EPYC, Intel Xeon).", "r²SCAN and HSE06 bands of a free sheet in VASP, on 18×18 k-points, 2 runs (3 atoms): 207 to 591 s each on 16 vCPUs (AMD EPYC).", "r²SCAN bands of a free sheet with spin–orbit coupling in VASP, on 36×36 k-points, 2 runs (3 atoms): 238 to 524 s each on 16 vCPUs (AMD EPYC).", "r²SCAN+rVV10 search for the stack's spacing in VASP, on 3×3 k-points, 2 runs (42 atoms): 552 to 754 s each on 16 vCPUs (Intel Xeon).", "r²SCAN+rVV10 relaxation of the stack in VASP, on 3×3 k-points (42 atoms): 1,322 s on 16 vCPUs (Intel Xeon).", "r²SCAN+rVV10 energy and dipole of the stack in VASP, on 3×3 k-points (42 atoms): 556 s on 16 vCPUs (Intel Xeon).", "r²SCAN+rVV10 energy and dipole of the stack's lower sheet in VASP, on 3×3 k-points (21 atoms): 391 s on 16 vCPUs (Intel Xeon).", "r²SCAN+rVV10 energy and dipole of the stack's upper sheet in VASP, on 3×3 k-points (21 atoms): 184 s on 16 vCPUs (AMD EPYC)."]}